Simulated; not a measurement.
{"formula": "C10H2F4", "space_group": "P2_1/c", "property": "spin–orbit splittings at the band edges", "method": {"name": "r²SCAN with spin–orbit coupling", "program": "dft", "known_error": "In our tests on 11 semiconductors with no atom heavier than tellurium, r²SCAN's split-off energies were typically 5% under the measured ones (in Carrier and Wei, arXiv:cond-mat/0403409), while its gaps are usually too narrow, and its spin splittings have had only one test against measurement (Sakano et al., arXiv:1205.3005)."}, "notes": ["The bands, and so the gap, were made self-consistent with spin–orbit coupling, with no atom moved.", "The crystal has an inversion, which with time reversal keeps every level twofold, so no band's spins are split.", "Coordinates of k are in the reciprocal axes of the conventional cell.", "The remaining notes are on the crystal's structure and ground state.", "In a crystal of molecules, the gap in r²SCAN+rVV10 was typically 35 to 45% narrower than by G₀W₀ in our tests."], "structure": {"cell": {"a": 6.003, "b": 11.406, "c": 5.562, "beta": 101.17}, "sites": [["C", "4e", 0.0845, 0.1016, 0.1185], ["C", "4e", 0.1126, 0.5524, 0.3249], ["C", "4e", 0.1937, 0.0505, 0.9486], ["C", "4e", 0.2238, 0.6032, 0.1495], ["C", "4e", 0.3221, 0.6464, 0.0018], ["H", "4e", 0.4084, 0.686, 0.8724], ["F", "4e", 0.17, 0.1989, 0.232], ["F", "4e", 0.3806, 0.1008, 0.9006]], "relaxed_in": "r²SCAN+rVV10", "starting_structure": "a measured one from the Crystallography Open Database"}, "values": {"r²SCAN_gap_without_the_coupling_eV": 3.03, "r²SCAN_gap_with_the_coupling_eV": 3.02, "valence_top_at": "Γ", "conduction_bottom_at": "near k = (0.42, 0, −0.54)", "valence_spin_splitting_meV": 0, "valence_spin_splitting_coefficient_α_eV_Å": 0, "conduction_spin_splitting_meV": 0, "conduction_spin_splitting_coefficient_α_eV_Å": 0}, "ground_state": {"method": "r²SCAN+rVV10", "program": "dft", "energy_above_hull_meV_per_atom": 579, "magnetic_order": "none"}, "notes_on_the_results": {"notes": ["Without the coupling, neither edge is a threefold level that lies clear of the other bands, so no split-off energy is given.", "The remaining notes are on the crystal's structure and ground state.", "Its volume ends 6% smaller than in the measured structure from which it began. The calculation leaves out thermal and zero-point expansion."]}, "run_times": {"this_property": ["r²SCAN single point (32 atoms, 24 k-points): 11 s on 4 vCPUs (AMD EPYC).", "r²SCAN single point (32 atoms, 120 k-points): 6 s on 16 vCPUs (AMD EPYC).", "r²SCAN single point with band energies, 2 runs (32 atoms, 24 k-points): 7 s (bands at 38 k-points) and 10 s (bands at 87 k-points) on 16 vCPUs (AMD EPYC).", "r²SCAN+SOC single point with band energies (32 atoms, 24 k-points, with a search for the band edges over many further k-points): 24 s on 16 vCPUs (AMD EPYC).", "Together these used 13 vCPU-minutes."]}}